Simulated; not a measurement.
{"formula": "Ca5Pd6Ag", "space_group": "Immm", "property": "Bader charges", "method": {"name": "r²SCAN, with Bader's analysis of the density", "program": "our DFT code", "known_error": "In our tests on over 100 crystals, our DFT code's and VASP's mean charges of an element differed by 0.01 e in the median, and by about 0.3 e at most, in perchlorates, where our DFT code's match a calculation with all the electrons."}, "notes": ["Sites are numbered by element in the order of the structure's list, and are given only where an element's atoms differ by 0.05 e or more.", "A Bader charge is not an oxidation state: in a salt it's usually smaller, and in an alloy it also counts how the atoms share the space.", "Our own script averages the atoms' charges, and gives any maximum of the density on a bond between two like atoms of a non-metal or metalloid to those atoms.", "Electrons between the atoms, as in an electride, count as an atom's unless the density has a maximum there."], "values": {"mean_charges_e": {"Ca": 1.33, "Pd": -1.08, "Ag": -0.19}, "charges_of_unlike_sites_e": {"Pd1": -0.96, "Pd2": -1.13}, "mean_basin_volumes_Å3": {"Ca": 13.0, "Pd": 26.3, "Ag": 20.1}}, "structure": {"cell": {"a": 4.764, "b": 7.091, "c": 14.39}, "sites": [["Ca", "2a", 0, 0, 0], ["Ca", "4i", 0, 0, 0.3463], ["Ca", "4j", 0.5, 0, 0.1724], ["Pd", "4h", 0, 0.2561, 0.5], ["Pd", "8l", 0, 0.2533, 0.1613], ["Ag", "2d", 0.5, 0, 0.5]], "relaxed_in": "r²SCAN", "starting_structure": "a calculated one from the Alexandria database"}, "ground_state": {"method": "r²SCAN", "program": "our DFT code", "energy_above_hull_meV_per_atom": 87, "magnetic_order": "none"}, "run_times": {"this_property": ["Our DFT code, r²SCAN single point with Bader charges (12 atoms, 432 k-points): 14 s on 16 vCPUs (AMD EPYC)."]}}